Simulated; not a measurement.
{"series": "A free film of antipolar orthorhombic (Pbca) HfO2 with (210) faces, at its crystal's own lattice, bare", "what_changes": "the thickness", "about": "These values are gathered from the members' own records, and the series may have further members that aren't given here. A pair of members is compared in the methods that have both. The methods disagree on it if two put it in opposite orders, each by more than any stated margin, and it's otherwise too close to tell if one is within that margin. Signs are counted likewise. A percentage is null where the mean size is within the margin. Agreement between methods doesn't show that they're right.", "quantities": [{"quantity": "the mean surface energy of its two faces, in J/m²", "methods_and_checks": ["Single points, in VASP unless another code is named, on r²SCAN+rVV10 structures that the learned potential PET-MAD searched, at 0 K with static nuclei. One-shot HSE06 is HSE06's energy and levels on r²SCAN+rVV10's orbitals, without self-consistency. r²SCAN+rVV10's bare surface energies, as means over Wulff shapes, against 17 measured on oxides, nearly all by calorimetry on powders: 28% off on average (our mark is 25%), and 7 are too large in size; the changes between them are 79% off (mark 50%), and 37 of 49 go the right way. This missed our marks. The measurements disagree too: monoclinic ZrO2 has 3.45 J/m² by its heat of solution (Radha et al., 2009), and 1.93 by that of adsorbing water (Drazin and Castro, 2015). r²SCAN+rVV10's shifts of the outer atoms, against 18 from diffraction on TiO2, Al2O3, MgO and ZnO: 64% off on average (our mark is 40%), and 12 are too large in size; 16 of 18 have the right sign. This missed our marks. A search with twice the effort, from another seed, found a lower form, by over 0.02 J/m², in 0 of 40 bare films that keep their phase. The largest gain was 0.00 J/m², or 0% of their mean surface energy. The records give the forms so found, but a film with no such start may have missed as much."], "members": [{"member": "3 layers", "note": "A film that we count as having left this phase is 0.10 J/m² lower in r²SCAN+rVV10. Any faces with which it leaves its phase are passed over, so its faces needn't be those that it has at other thicknesses. It was cut through a plane of cations, which left at least one face grooved or stepped, with its outer plane only partly filled. Its layers here are equal groups of cations in order of their heights as cut, and one may span two planes. It's so thin that our marks say little about its phase.", "r²SCAN+rVV10": 1.946, "r²SCAN": 1.701, "PBEsol": 1.566, "LDA": 1.787, "one-shot HSE06": 1.546, "HSE06": 1.54}, {"member": "5 layers", "note": "A film that we count as having left this phase is 0.09 J/m² lower in r²SCAN+rVV10. It was cut through a plane of cations, which left at least one face grooved or stepped, with its outer plane only partly filled. Its layers here are equal groups of cations in order of their heights as cut, and one may span two planes.", "r²SCAN+rVV10": 2.159, "r²SCAN": 1.884, "PBEsol": 1.747, "LDA": 1.989, "one-shot HSE06": 1.707}, {"member": "7 layers", "note": "Its cut leaves two unlike faces.", "r²SCAN+rVV10": 2.159, "r²SCAN": 1.897, "PBEsol": 1.769, "LDA": 1.998, "one-shot HSE06": 1.744}, {"member": "8 layers", "r²SCAN+rVV10": 2.061, "r²SCAN": 1.804, "PBEsol": 1.663, "LDA": 1.859, "one-shot HSE06": 1.65}, {"member": "12 layers", "r²SCAN+rVV10": 2.064, "r²SCAN": 1.805, "PBEsol": 1.664, "LDA": 1.86, "one-shot HSE06": 1.65}], "agreement": {"margin": 0.02, "all methods": {"on_each_member's_sign": {"agree": 5, "disagree": 0}, "on_each_pair's_order": {"agree": 8, "disagree": 0, "too_close_to_tell": 2}}, "r²SCAN against r²SCAN+rVV10": {"on_each_member's_sign": {"agree": 5, "disagree": 0}, "on_each_pair's_order": {"agree": 8, "disagree": 0, "too_close_to_tell": 2}, "mean_difference": -0.26, "mean_absolute_difference_as_percent_of_the_mean_size": 12.5, "mean_absolute_difference_in_changes_between_members_as_percent_of_their_mean_size": 12.4}, "PBEsol against r²SCAN+rVV10": {"on_each_member's_sign": {"agree": 5, "disagree": 0}, "on_each_pair's_order": {"agree": 8, "disagree": 0, "too_close_to_tell": 2}, "mean_difference": -0.396, "mean_absolute_difference_as_percent_of_the_mean_size": 19.1, "mean_absolute_difference_in_changes_between_members_as_percent_of_their_mean_size": 14.1}, "LDA against r²SCAN+rVV10": {"on_each_member's_sign": {"agree": 5, "disagree": 0}, "on_each_pair's_order": {"agree": 8, "disagree": 0, "too_close_to_tell": 2}, "mean_difference": -0.179, "mean_absolute_difference_as_percent_of_the_mean_size": 8.6, "mean_absolute_difference_in_changes_between_members_as_percent_of_their_mean_size": 25.0}, "one-shot HSE06 against r²SCAN+rVV10": {"on_each_member's_sign": {"agree": 5, "disagree": 0}, "on_each_pair's_order": {"agree": 8, "disagree": 0, "too_close_to_tell": 2}, "mean_difference": -0.418, "mean_absolute_difference_as_percent_of_the_mean_size": 20.1, "mean_absolute_difference_in_changes_between_members_as_percent_of_their_mean_size": 20.6}}}, {"quantity": "the film's energy over the compound's usual crystal, in meV per cation", "methods_and_checks": ["Single points, in VASP unless another code is named, on r²SCAN+rVV10 structures that the learned potential PET-MAD searched, at 0 K with static nuclei. One-shot HSE06 is HSE06's energy and levels on r²SCAN+rVV10's orbitals, without self-consistency. r²SCAN+rVV10's bare surface energies, as means over Wulff shapes, against 17 measured on oxides, nearly all by calorimetry on powders: 28% off on average (our mark is 25%), and 7 are too large in size; the changes between them are 79% off (mark 50%), and 37 of 49 go the right way. This missed our marks. The measurements disagree too: monoclinic ZrO2 has 3.45 J/m² by its heat of solution (Radha et al., 2009), and 1.93 by that of adsorbing water (Drazin and Castro, 2015). r²SCAN+rVV10's shifts of the outer atoms, against 18 from diffraction on TiO2, Al2O3, MgO and ZnO: 64% off on average (our mark is 40%), and 12 are too large in size; 16 of 18 have the right sign. This missed our marks. A search with twice the effort, from another seed, found a lower form, by over 0.02 J/m², in 0 of 40 bare films that keep their phase. The largest gain was 0.00 J/m², or 0% of their mean surface energy. The records give the forms so found, but a film with no such start may have missed as much."], "members": [{"member": "3 layers", "note": "A film that we count as having left this phase is 0.10 J/m² lower in r²SCAN+rVV10. Any faces with which it leaves its phase are passed over, so its faces needn't be those that it has at other thicknesses. It was cut through a plane of cations, which left at least one face grooved or stepped, with its outer plane only partly filled. Its layers here are equal groups of cations in order of their heights as cut, and one may span two planes. It's so thin that our marks say little about its phase.", "r²SCAN+rVV10": 1497.2, "r²SCAN": 1331.7, "PBEsol": 1227.6, "LDA": 1381.8, "one-shot HSE06": 1227.2, "HSE06": 1223.8}, {"member": "5 layers", "note": "A film that we count as having left this phase is 0.09 J/m² lower in r²SCAN+rVV10. It was cut through a plane of cations, which left at least one face grooved or stepped, with its outer plane only partly filled. Its layers here are equal groups of cations in order of their heights as cut, and one may span two planes.", "r²SCAN+rVV10": 1004.7, "r²SCAN": 899.6, "PBEsol": 835.5, "LDA": 932.3, "one-shot HSE06": 832.3}, {"member": "7 layers", "note": "Its cut leaves two unlike faces.", "r²SCAN+rVV10": 724.4, "r²SCAN": 659.4, "PBEsol": 616.1, "LDA": 677.0, "one-shot HSE06": 622.7}, {"member": "8 layers", "r²SCAN+rVV10": 609.1, "r²SCAN": 556.3, "PBEsol": 514.4, "LDA": 556.6, "one-shot HSE06": 525.3}, {"member": "12 layers", "r²SCAN+rVV10": 414.5, "r²SCAN": 385.8, "PBEsol": 357.2, "LDA": 380.9, "one-shot HSE06": 369.1}], "agreement": {"margin": 3.0, "all methods": {"on_each_member's_sign": {"agree": 5, "disagree": 0}, "on_each_pair's_order": {"agree": 10, "disagree": 0}}, "r²SCAN against r²SCAN+rVV10": {"on_each_member's_sign": {"agree": 5, "disagree": 0}, "on_each_pair's_order": {"agree": 10, "disagree": 0}, "mean_difference": -83.4, "mean_absolute_difference_as_percent_of_the_mean_size": 9.8, "mean_absolute_difference_in_changes_between_members_as_percent_of_their_mean_size": 12.7}, "PBEsol against r²SCAN+rVV10": {"on_each_member's_sign": {"agree": 5, "disagree": 0}, "on_each_pair's_order": {"agree": 10, "disagree": 0}, "mean_difference": -140.0, "mean_absolute_difference_as_percent_of_the_mean_size": 16.4, "mean_absolute_difference_in_changes_between_members_as_percent_of_their_mean_size": 19.5}, "LDA against r²SCAN+rVV10": {"on_each_member's_sign": {"agree": 5, "disagree": 0}, "on_each_pair's_order": {"agree": 10, "disagree": 0}, "mean_difference": -64.3, "mean_absolute_difference_as_percent_of_the_mean_size": 7.6, "mean_absolute_difference_in_changes_between_members_as_percent_of_their_mean_size": 7.4}, "one-shot HSE06 against r²SCAN+rVV10": {"on_each_member's_sign": {"agree": 5, "disagree": 0}, "on_each_pair's_order": {"agree": 10, "disagree": 0}, "mean_difference": -135.0, "mean_absolute_difference_as_percent_of_the_mean_size": 15.8, "mean_absolute_difference_in_changes_between_members_as_percent_of_their_mean_size": 21.0}}}, {"quantity": "the film's gap, in eV", "methods_and_checks": ["Single points, in VASP unless another code is named, on r²SCAN+rVV10 structures that the learned potential PET-MAD searched, at 0 K with static nuclei. One-shot HSE06 is HSE06's energy and levels on r²SCAN+rVV10's orbitals, without self-consistency. The crystals' ionisation energies in HSE06, one-shot or self-consistent, against 9 from photoemission on oxides and GaN: 7% off on average (our mark is 10%), and 3 are too large in size; the changes between them are 71% off (mark 50%), and 24 of 27 go the right way. This missed our marks. A search with twice the effort, from another seed, found a lower form, by over 0.02 J/m², in 0 of 40 bare films that keep their phase. The largest gain was 0.00 J/m², or 0% of their mean surface energy. The records give the forms so found, but a film with no such start may have missed as much. One-shot gaps are wider than self-consistent ones by 10% in TiO2, 32% in CeO2, and within 5% of them in our other compounds that had both."], "members": [{"member": "3 layers", "note": "A film that we count as having left this phase is 0.10 J/m² lower in r²SCAN+rVV10. Any faces with which it leaves its phase are passed over, so its faces needn't be those that it has at other thicknesses. It was cut through a plane of cations, which left at least one face grooved or stepped, with its outer plane only partly filled. Its layers here are equal groups of cations in order of their heights as cut, and one may span two planes. It's so thin that our marks say little about its phase.", "r²SCAN+rVV10": 4.28, "one-shot HSE06": 5.4, "HSE06": 5.25}, {"member": "5 layers", "note": "A film that we count as having left this phase is 0.09 J/m² lower in r²SCAN+rVV10. It was cut through a plane of cations, which left at least one face grooved or stepped, with its outer plane only partly filled. Its layers here are equal groups of cations in order of their heights as cut, and one may span two planes.", "r²SCAN+rVV10": 4.33, "one-shot HSE06": 5.38}, {"member": "7 layers", "note": "Its cut leaves two unlike faces.", "r²SCAN+rVV10": 3.8, "one-shot HSE06": 4.8}, {"member": "8 layers", "r²SCAN+rVV10": 4.27, "one-shot HSE06": 5.25}, {"member": "12 layers", "r²SCAN+rVV10": 4.27, "one-shot HSE06": 5.25}], "agreement": {"margin": 0.05, "all methods": {"on_each_member's_sign": {"agree": 5, "disagree": 0}, "on_each_pair's_order": {"agree": 6, "disagree": 0, "too_close_to_tell": 4}}, "one-shot HSE06 against r²SCAN+rVV10": {"on_each_member's_sign": {"agree": 5, "disagree": 0}, "on_each_pair's_order": {"agree": 6, "disagree": 0, "too_close_to_tell": 4}, "mean_difference": 1.03, "mean_absolute_difference_as_percent_of_the_mean_size": 24.5, "mean_absolute_difference_in_changes_between_members_as_percent_of_their_mean_size": 32.7}}}, {"quantity": "the crystal's ionisation energy through the film's faces, as their mean, in eV", "methods_and_checks": ["Single points, in VASP unless another code is named, on r²SCAN+rVV10 structures that the learned potential PET-MAD searched, at 0 K with static nuclei. One-shot HSE06 is HSE06's energy and levels on r²SCAN+rVV10's orbitals, without self-consistency. The crystals' ionisation energies in HSE06, one-shot or self-consistent, against 9 from photoemission on oxides and GaN: 7% off on average (our mark is 10%), and 3 are too large in size; the changes between them are 71% off (mark 50%), and 24 of 27 go the right way. This missed our marks. A search with twice the effort, from another seed, found a lower form, by over 0.02 J/m², in 0 of 40 bare films that keep their phase. The largest gain was 0.00 J/m², or 0% of their mean surface energy. The records give the forms so found, but a film with no such start may have missed as much. One-shot gaps are wider than self-consistent ones by 10% in TiO2, 32% in CeO2, and within 5% of them in our other compounds that had both."], "members": [{"member": "3 layers", "note": "A film that we count as having left this phase is 0.10 J/m² lower in r²SCAN+rVV10. Any faces with which it leaves its phase are passed over, so its faces needn't be those that it has at other thicknesses. It was cut through a plane of cations, which left at least one face grooved or stepped, with its outer plane only partly filled. Its layers here are equal groups of cations in order of their heights as cut, and one may span two planes. It's so thin that our marks say little about its phase.", "r²SCAN+rVV10": 6.89, "one-shot HSE06": 7.65, "HSE06": 7.61}, {"member": "5 layers", "note": "A film that we count as having left this phase is 0.09 J/m² lower in r²SCAN+rVV10. It was cut through a plane of cations, which left at least one face grooved or stepped, with its outer plane only partly filled. Its layers here are equal groups of cations in order of their heights as cut, and one may span two planes.", "r²SCAN+rVV10": 6.83, "one-shot HSE06": 7.59}, {"member": "7 layers", "note": "Its cut leaves two unlike faces.", "r²SCAN+rVV10": 6.45, "one-shot HSE06": 7.21}, {"member": "8 layers", "r²SCAN+rVV10": 6.39, "one-shot HSE06": 7.15}, {"member": "12 layers", "r²SCAN+rVV10": 6.4, "one-shot HSE06": 7.16}], "agreement": {"margin": 0.05, "all methods": {"on_each_member's_sign": {"agree": 5, "disagree": 0}, "on_each_pair's_order": {"agree": 8, "disagree": 0, "too_close_to_tell": 2}}, "one-shot HSE06 against r²SCAN+rVV10": {"on_each_member's_sign": {"agree": 5, "disagree": 0}, "on_each_pair's_order": {"agree": 8, "disagree": 0, "too_close_to_tell": 2}, "mean_difference": 0.76, "mean_absolute_difference_as_percent_of_the_mean_size": 11.5, "mean_absolute_difference_in_changes_between_members_as_percent_of_their_mean_size": 0.0}}}, {"quantity": "the mean surface stress, in N/m", "methods_and_checks": ["Single points, in VASP unless another code is named, on r²SCAN+rVV10 structures that the learned potential PET-MAD searched, at 0 K with static nuclei. One-shot HSE06 is HSE06's energy and levels on r²SCAN+rVV10's orbitals, without self-consistency. It hasn't been checked against measurements. A search with twice the effort, from another seed, found a lower form, by over 0.02 J/m², in 0 of 40 bare films that keep their phase. The largest gain was 0.00 J/m², or 0% of their mean surface energy. The records give the forms so found, but a film with no such start may have missed as much."], "members": [{"member": "3 layers", "note": "A film that we count as having left this phase is 0.10 J/m² lower in r²SCAN+rVV10. Any faces with which it leaves its phase are passed over, so its faces needn't be those that it has at other thicknesses. It was cut through a plane of cations, which left at least one face grooved or stepped, with its outer plane only partly filled. Its layers here are equal groups of cations in order of their heights as cut, and one may span two planes. It's so thin that our marks say little about its phase.", "r²SCAN+rVV10": 0.27}, {"member": "5 layers", "note": "A film that we count as having left this phase is 0.09 J/m² lower in r²SCAN+rVV10. It was cut through a plane of cations, which left at least one face grooved or stepped, with its outer plane only partly filled. Its layers here are equal groups of cations in order of their heights as cut, and one may span two planes.", "r²SCAN+rVV10": -0.16}, {"member": "7 layers", "note": "Its cut leaves two unlike faces.", "r²SCAN+rVV10": 0.99}, {"member": "8 layers", "r²SCAN+rVV10": -1.05}, {"member": "12 layers", "r²SCAN+rVV10": -1.02}]}]}